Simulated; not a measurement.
{"reaction": "[TeOF₃(OH)₂]⁻ + 2 H⁺ + 2 e⁻ ⇌ [TeF₃(OH)₂]⁻ + H₂O", "what": "Reduction of Te(VI) with 3 × fluoride, at a net charge of −1, to Te(IV), with a proton for each electron", "ligand": {"name": "fluoride", "as_a_neutral_molecule": "HF", "SMILES_without_its_movable_protons,_and_with_its_donors_numbered": "[F-:1]"}, "about": "An equilibrium in water at 25 °C and infinite dilution, of the sort that decides what wet etches, cleans and polishes dissolve and keep in solution. A complex here has one central atom, and is given in its lowest form found, with whatever number of bound waters that has. Ions and ligands are crossed to fill series, so many of these species would really precipitate, polymerise or react further, or form too slowly to be seen, and none of that is considered.", "series": ["Reduction of M(VI) with 3 × fluoride, at a net charge of −1, to M(IV), with a proton for each electron", "Reduction of Te(VI) with 3 × L, at a net charge of −1, to Te(IV), with a proton for each electron", "Reduction of Te(VI) with n × fluoride, at a net charge of −1, to Te(IV), with a proton for each electron", "Reduction of Te(VI) with 3 × fluoride, at a net charge of q, to Te(IV), with a proton for each electron"], "method": {"solvent": "There are two models of the water, both inside a continuum. The fuller one gives each solute 12 explicit outer waters, beyond any that are bound to its centre. The other has no outer waters. The continuum has no hydrogen bonds, and hydrates small or highly charged ions too weakly, so without outer waters a reaction that neutralises charge is often too favourable by many powers of ten.", "structures": "The learned potential OrbMol-v2, with a cheap continuum and corrections from DFT, searched the number of bound waters, the donors, the protons' places, the shape and the conformation. The lowest forms were then relaxed in B3LYP-D4 by PySCF, in C-PCM water with SMD's radii, with def2-SVP on H to F, def2-TZVP on heavier atoms (less the main groups' f functions), and diffuse functions on N, chalcogens and halogens. They were ranked by their free energy in ωB97M-V, the main method, less 8 kJ/mol for each bound water, which is our estimate of its gain from outer waters. The lowest was given outer waters, as were any close second and any likely form with one or two more bound waters, which may last only among outer ones. The lowest of those was then taken, by that method and the potential's vibrations, or by DFT's own where those were in doubt. It's used in every method. The model with no outer waters uses the form from which that cluster was begun, which needn't be its own lowest. Except under its clusters, a species is described below as it is with no outer waters.", "outer_waters": "The learned potential searched about 250 arrangements of the outer waters on that form, and B3LYP-D4 relaxed the whole of the likeliest cluster in which the solute keeps its protons and ligands. Its vibrations are from one-sided differences of DFT's forces, less the potential's estimate of their anharmonic error. A solute X has the chemical potential of X(H₂O)₁₂, less that of (H₂O)₁₂ at a twelfth of the liquid's concentration. One minimum so stands for the liquid's many arrangements. Bound waters may come off as it relaxes, which leaves more than 12 outer ones, and those further ones are subtracted at water's own chemical potential. The solute's conformation isn't searched again among the waters, so it may keep an inner hydrogen bond that they would really open. A free ligand, or an ion with only water's ligands, usually has the mean of two or three independent searches. Any CCSD(T) value with outer waters is ωB97M-V's, plus what CCSD(T) changes in the reaction without them, in which each proton is for this counted as H₃O⁺ less H₂O. There is none if a species has another form among the waters.", "free_energies": "All methods share the terms for nuclear motion: a rigid rotor with B3LYP-D4's unscaled harmonic vibrations, from differences of its forces, with Grimme's free-rotor entropy for modes under about 100 cm⁻¹. Small imaginary wavenumbers, which waters' nearly free turns often give, count as real. The terms include the spin's multiplicity and the symmetry number, which for a complex and its clusters is that of its donors on the nearest ideal polyhedron, halved if it's chiral and its ligand isn't. A linear complex has the whole molecule's, if that is larger. Other forms, conformers and orbital degeneracy aren't counted. Solutes are at 1 mol/L, and water is the pure liquid.", "energies": "Final energies are single points by PySCF, in the def2-TZVPD basis with density fitting, in SMD's continuum of water at 25 °C, with SMD18's radii for Br and I and at least 2 Å for each metal. Elements past Kr have def2's scalar-relativistic core potentials, and there is no other relativity, no spin–orbit coupling and no counterpoise correction. The second continuum is C-PCM, with 1.2 times the van der Waals radii (1.32 Å for H, and at least 2.4 Å for metals) and no surface tensions. The values in a vacuum are on the same structures. There most ions with two or more negative charges don't bind their last electrons, which only the basis holds in. CCSD(T) is a composite estimate of its basis limit in a vacuum, with ωB97M-V's solvation energy added: Hartree–Fock in quadruple zeta, MP2's correlation extrapolated from triple and quadruple zeta (both by PySCF), and Psi4's DLPNO-CCSD(T) less its local MP2 in triple zeta, with its normal cut-offs, but for a tight one on pairs and looser ones on triples. The bases are jun-cc-pV(n+d)Z for H, B to F and Al to Cl, cc-pwCVnZ for the d block, and aug-cc-pwCVnZ less its highest diffuse shell for the heavier p block, with core potentials from Cu on. The d block's outer cores and the heavier p block's d shells are correlated, and other cores are frozen. On 14 small reactions of ours, the local approximation was 0.014 eV (0.6% of their mean size) from canonical CCSD(T) on average, and at most 0.04 eV (3%), and bound every complex a little too weakly.", "water": "With outer waters, a water molecule's chemical potential is the step from (H₂O)₁₂ to (H₂O)₁₃, by the means of about 16 searches of each. Without them, it's that of one molecule in the continuum, at 55.34 mol/L.", "electrons": "The electron is at the standard hydrogen electrode, with H₂ gas at 1 bar calculated in the same method.", "properties": "Charges, spins and Wiberg's bond orders are of ωB97M-V's orbitals in SMD, in intrinsic atomic orbitals that are built on the free atoms' Hartree–Fock orbitals. The frontier levels are that calculation's too, where the lowest empty one is often a diffuse state, and the dipole is about the centre of mass.", "tests": "Of 464 species that were searched again with twice the starts, 13 came out over 14 kJ/mol lower with outer waters, which is 2.5 powers of ten in a constant, and 13 as much higher. The largest fall was 25 kJ/mol. Of 925 searches of outer waters on ions that had several, 1 ended over 25 kJ/mol above their middle one, or the lower of two. Such a stray is left out, but wouldn't be noticed in a complex with a ligand, which nearly always has only one. In 189 reactions with no outer waters, ωB97M-V/def2-QZVPPD was 2.9 kJ/mol from the main method on average (4.2% of their free energies' mean size). In 189 reactions with no outer waters, ωB97M-V by Psi4 was 0.9 kJ/mol from the main method on average (1.3% of their free energies' mean size).", "runs": "The runs below include those on rival forms, whose warnings needn't apply to the forms that are used."}, "results": [{"model": "with 12 outer waters", "equation": "[TeOF₃(OH)₂]⁻ + 2 H⁺ + 2 e⁻ ⇌ [TeF₃(OH)₂]⁻ + H₂O", "known_error": "Against 76 potentials that were measured, or follow from measured constants, ωB97M-V's values with 12 outer waters were 0.20 V off on average (34% of their mean size), with a mean error of +0.12. The other methods' average misses were: PBE0-D3(BJ) 0.19, r²SCAN-D4 0.31, CCSD(T) 0.08 (on 12). Between like-charged cases that differ only in the ion or the ligand, the 104 changes were off by 35% of their measured mean size, and 96% of the 83 of 0.2 V or more had the right sign. Within one oxidation state, the 46 changes were off by 14% of their measured mean size, and 100% of the 35 of 0.2 V or more had the right sign. The check of ωB97M-V, whose marks were 0.3 V, 50% and 85%, was passed. For the 6 with this case's charges, the mean error was +0.17, with a standard deviation of 0.39. Too few have this ion or this ligand to give an error for those.", "scatter": "Independent searches of one solute's outer waters scatter by about 6 kJ/mol, which here is a standard deviation of about 0.04 in the value.", "standard potential against the hydrogen electrode, in V": {"ωB97M-V": 1.15, "PBE0-D3(BJ)": 1.16, "r²SCAN-D4": 1.02, "CCSD(T)": 1.05}, "agreement": "The 4 methods agree in sign, and span 0.14, or 12% of ωB97M-V's value. They share the structures and the model of the water, whose errors aren't in that spread."}, {"model": "with no outer waters", "equation": "[TeOF₃(OH)₂]⁻ + 2 H⁺ + 2 e⁻ ⇌ [TeF₃(OH)₂]⁻ + H₂O", "known_error": "Against 76 potentials that were measured, or follow from measured constants, ωB97M-V's values with no outer waters were 0.47 V off on average (83% of their mean size), with a mean error of +0.43. The other methods' average misses were: PBE0-D3(BJ) 0.36, r²SCAN-D4 0.27, LC-ωPBE-D3(BJ) 0.44, CCSD(T) 0.29 (on 12). Between like-charged cases that differ only in the ion or the ligand, the 104 changes were off by 29% of their measured mean size, and 99% of the 83 of 0.2 V or more had the right sign. Within one oxidation state, the 46 changes were off by 18% of their measured mean size, and 100% of the 35 of 0.2 V or more had the right sign. The check of ωB97M-V, whose marks were 0.3 V, 50% and 85%, was missed. For the 6 with this case's charges, the mean error was +0.29, with a standard deviation of 0.45. Too few have this ion or this ligand to give an error for those.", "standard potential against the hydrogen electrode, in V": {"ωB97M-V": 1.18, "PBE0-D3(BJ)": 1.18, "r²SCAN-D4": 1.04, "LC-ωPBE-D3(BJ)": 1.14, "CCSD(T)": 1.09}, "agreement": "The 5 methods agree in sign, and span 0.14, or 12% of ωB97M-V's value. They share the structures and the model of the water, whose errors aren't in that spread.", "in_another_continuum": {"ωB97M-V in C-PCM": 1.17}}], "change_per_unit_of_pH_V": -0.059, "free_energy's_parts_kJ_per_mol, with H₂ as the reductant": {"ωB97M-V energy in a vacuum": -227.7, "ωB97M-V SMD solvation": -18.3, "B3LYP-D4 nuclear motion, with spin and symmetry": 18.2, "total with no outer waters": -227.8, "ωB97M-V change to the model with outer waters": 6.5, "total with 12 outer waters": -221.2}, "species": [{"species": "[TeOF₃(OH)₂]⁻", "spin": "singlet", "coordination_number": 6, "shape": "octahedral", "opposite_each_other": ["F and F", "F and OH", "O and OH"], "bonds_to_the_centre": [{"donor": "F", "B3LYP-D4_lengths_Å": [1.959, 1.973, 1.978], "ωB97M-V_bond_orders": [0.45, 0.43, 0.43]}, {"donor": "O", "B3LYP-D4_lengths_Å": [1.831], "ωB97M-V_bond_orders": [1.02]}, {"donor": "OH", "B3LYP-D4_lengths_Å": [1.963, 1.968], "ωB97M-V_bond_orders": [0.62, 0.63]}], "ωB97M-V_charges_e": {"Te": 2.9, "F, on average": -0.63, "OH, on average": -0.46, "O": -1.08}, "most_positive_proton": {"on": "O", "ωB97M-V_charge_e": 0.419, "B3LYP-D4_bond_length_Å": 0.975}, "ωB97M-V_levels_eV": {"highest filled": -10.982, "lowest empty": -0.581}, "ωB97M-V_dipole_D": 7.44, "ωB97M-V_SMD_solvation_energy_kJ_per_mol": -269.0, "CCSD_T1_diagnostic": 0.016, "B3LYP-D4_zero_point_energy_kJ_per_mol": 93.0, "symmetry_number": 1, "searched": {"relaxations by the learned potential": 352, "constitutions ranked by DFT": 8, "forms that DFT began to relax": 9}, "B3LYP-D4_harmonic_wavenumbers_cm⁻¹": "159 169 180 200 244 257 266 279 288 307 323 484 493 524 566 579 764 1002 1038 3714 3721", "B3LYP-D4_atoms_Å": "Te 0.000 0.000 0.000; F -0.062 0.926 1.747; F -1.400 1.257 -0.593; F 1.097 -1.368 0.875; O -0.085 -1.027 -1.670; O -1.473 -1.081 0.733; O 1.407 1.029 -0.560; H -0.793 -1.696 -1.621; H -2.312 -0.602 0.592", "its_clusters_with_outer_waters": [{"hydrogen_bonds_given_to_the_outer_waters": 2, "hydrogen_bonds_taken_from_them": 5, "ωB97M-V_charge_on_them_e": -0.08, "B3LYP-D4_bonds_to_the_centre_Å": {"F": [1.953, 1.96, 1.977], "O": [1.85], "OH": [1.94, 1.954]}, "ωB97M-V_chemical_potential_less_that_with_no_outer_waters_kJ_per_mol": 1.0}], "the_first_cluster's_B3LYP-D4_atoms_Å": "Te 0.000 0.000 0.000; F 0.167 1.125 1.617; F -1.559 1.084 -0.486; F 1.414 -1.114 0.759; O -0.186 -1.225 -1.511; O -1.186 -1.065 1.105; O 1.184 1.117 -0.880; H -1.136 -1.528 -1.733; H -2.167 -0.967 0.822; O 0.860 -3.809 -1.229; H 0.541 -4.292 -2.006; H 0.578 -2.880 -1.379; O -0.931 -3.875 0.945; H -0.946 -2.904 1.082; H -0.295 -3.988 0.204; O 3.292 -0.167 -2.005; H 2.508 0.306 -1.623; H 3.714 0.478 -2.590; O -4.038 0.098 -2.073; H -3.526 0.847 -2.480; H -4.915 0.121 -2.482; O -2.610 2.112 -3.222; H -1.622 2.021 -3.246; H -2.871 2.269 -4.142; O -3.404 -3.699 -0.361; H -3.097 -3.288 -1.199; H -2.565 -3.873 0.128; O -2.456 -2.093 -2.403; H -2.200 -2.239 -3.347; H -3.084 -1.328 -2.393; O -1.443 -2.430 -4.925; H -1.944 -2.007 -5.639; H -0.670 -1.837 -4.764; O 0.594 -0.770 -4.102; H 1.525 -0.991 -4.256; H 0.445 -0.927 -3.139; O 0.125 1.907 -3.317; H 0.477 1.722 -2.414; H 0.303 1.066 -3.789; O 4.775 -0.872 0.221; H 5.711 -0.743 0.006; H 4.290 -0.606 -0.597; O -3.701 -1.052 0.481; H -3.853 -0.575 -0.365; H -3.743 -2.009 0.238"}, {"species": "[TeF₃(OH)₂]⁻", "spin": "singlet", "coordination_number": 5, "shape": "distorted square pyramidal", "opposite_each_other": ["F and F", "F and OH"], "bonds_to_the_centre": [{"donor": "F", "B3LYP-D4_lengths_Å": [2.076, 2.078, 2.131], "ωB97M-V_bond_orders": [0.41, 0.41, 0.36]}, {"donor": "OH", "B3LYP-D4_lengths_Å": [1.971, 2.027], "ωB97M-V_bond_orders": [0.71, 0.64]}], "ωB97M-V_charges_e": {"Te": 2.18, "F, on average": -0.72, "OH, on average": -0.52}, "most_positive_proton": {"on": "O", "ωB97M-V_charge_e": 0.406, "B3LYP-D4_bond_length_Å": 0.975}, "ωB97M-V_levels_eV": {"highest filled": -10.108, "lowest empty": 0.718}, "ωB97M-V_dipole_D": 1.44, "ωB97M-V_SMD_solvation_energy_kJ_per_mol": -256.5, "CCSD_T1_diagnostic": 0.016, "B3LYP-D4_zero_point_energy_kJ_per_mol": 80.6, "symmetry_number": 1, "searched": {"relaxations by the learned potential": 176, "constitutions ranked by DFT": 6, "forms that DFT began to relax": 9}, "other_forms": [{"form": "[TeOF₃]⁻", "spin": "singlet", "shape": "seesaw", "donors": {"F": 3, "O": 1}, "free_energy_above_it_with_no_outer_waters_kJ_per_mol": {"ωB97M-V": 2.2, "PBE0-D3(BJ)": 2.5, "r²SCAN-D4": 5.5, "LC-ωPBE-D3(BJ)": 1.0}}], "B3LYP-D4_harmonic_wavenumbers_cm⁻¹": "128 135 155 194 199 211 260 280 318 354 370 414 495 587 884 1006 3728 3748", "B3LYP-D4_atoms_Å": "Te 0.000 0.000 0.000; F 1.420 1.413 -0.546; F -1.520 -1.155 0.820; F -1.502 1.321 -0.735; O -0.257 1.138 1.589; O 1.365 -0.946 1.162; H 1.418 -0.567 2.056; H -0.946 1.793 1.376", "its_clusters_with_outer_waters": [{"hydrogen_bonds_given_to_the_outer_waters": 2, "hydrogen_bonds_taken_from_them": 7, "ωB97M-V_charge_on_them_e": -0.22, "B3LYP-D4_bonds_to_the_centre_Å": {"F": [2.087, 2.099, 2.261], "OH": [1.94, 1.99]}, "ωB97M-V_chemical_potential_less_that_with_no_outer_waters_kJ_per_mol": -1.5}], "the_first_cluster's_B3LYP-D4_atoms_Å": "Te 0.000 0.000 0.000; F 1.558 1.264 -0.574; F -1.586 -1.047 0.891; F -1.546 1.319 -0.992; O -0.276 1.213 1.488; O 1.278 -1.043 1.115; H 1.149 -0.943 2.104; H -0.112 2.192 1.280; O 1.357 -3.723 0.548; H 1.379 -2.750 0.727; H 1.823 -3.833 -0.294; O -3.645 4.421 0.453; H -3.174 4.529 1.308; H -3.850 3.456 0.421; O 2.716 3.500 0.443; H 2.420 2.636 0.083; H 3.328 3.278 1.161; O -3.875 1.640 0.409; H -3.072 1.478 -0.134; H -3.547 1.561 1.333; O -1.855 -1.074 3.626; H -1.827 -1.160 2.650; H -2.209 -0.173 3.752; O 0.888 -0.941 3.780; H -0.102 -0.957 3.824; H 1.140 -0.079 4.143; O -1.445 -3.808 0.397; H -1.604 -2.859 0.560; H -0.464 -3.875 0.411; O 0.079 3.794 1.158; H -0.363 3.973 0.289; H 1.048 3.867 0.993; O -2.592 1.626 2.916; H -2.510 2.591 3.072; H -1.772 1.412 2.414; O -1.408 3.982 -1.113; H -2.235 4.237 -0.632; H -1.453 2.997 -1.159; O -2.056 4.398 2.795; H -1.948 5.088 3.467; H -1.181 4.308 2.352; O -1.090 5.189 -3.562; H -1.242 4.743 -2.694; H -1.886 4.997 -4.079"}], "run_times": ["a search by a learned potential (OrbMol-v2, with a cheap continuum), with single points by B3LYP-D4 in C-PCM water in PySCF, 2 runs (3 to 12 atoms): 18 to 88 s each on 8 vCPUs (AMD EPYC).", "relaxation of the likeliest forms by B3LYP-D4 in C-PCM water, in PySCF, 2 runs (3 to 9 atoms): 17 to 240 s each on 4 vCPUs (AMD EPYC).", "a search by a learned potential (OrbMol-v2, with a cheap continuum), with single points and forces by B3LYP-D4 in C-PCM water in PySCF, 2 runs (11 to 12 atoms): 104 to 115 s each on 8 vCPUs (AMD EPYC).", "vibrations by B3LYP-D4 in C-PCM water, in PySCF, 5 runs (2 to 9 atoms): 5 to 200 s each on 4 vCPUs (AMD EPYC, Intel Xeon).", "def2-TZVPD single points in PySCF, in four functionals in SMD water, and in ωB97M-V also in C-PCM and a vacuum, 10 runs (2 to 9 atoms): 5 to 293 s each on 4 vCPUs (AMD EPYC).", "a search of outer waters by a learned potential (OrbMol-v2, with a cheap continuum), 3 runs (44 to 47 atoms): 736 to 881 s each on 32 vCPUs (AMD EPYC).", "relaxation with outer waters by B3LYP-D4 in C-PCM water, in PySCF, 3 runs (44 to 47 atoms): 777 to 1,164 s each on 16 vCPUs (AMD EPYC).", "vibrations with outer waters by B3LYP-D4 in C-PCM water, in PySCF, 3 runs (44 to 45 atoms): 1,359 to 3,723 s each on 32 vCPUs (AMD EPYC, Intel Xeon).", "def2-TZVPD single points in PySCF, in three functionals in SMD water, 3 runs (44 to 47 atoms): 633 to 1,016 s each on 16 vCPUs (AMD EPYC).", "relaxation of the likeliest forms by B3LYP-D4 in C-PCM water, in PySCF (11 atoms): 175 s on 8 vCPUs (AMD EPYC).", "a search for forms with more bound waters by a learned potential (OrbMol-v2, with a cheap continuum), with single points by B3LYP-D4 in C-PCM water in PySCF (11 atoms): 32 s on 8 vCPUs (AMD EPYC).", "relaxation by B3LYP-D4 in C-PCM water, in PySCF (2 atoms): 17 s on 4 vCPUs (AMD EPYC)."]}